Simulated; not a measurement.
{"formula": "YOs2", "space_group": "P6_3/mmc", "property": "relaxed structure and formation energy", "method": {"name": "r²SCAN", "program": "our DFT code", "known_error": "On alloys and other crystals with few anions or none in our tests, it missed measured formation enthalpies by 0.05 eV per atom and volumes by 1.5% on average. Its competing phases and elements may have used one too. Put on one zero, their energies agreed within 0.13 meV per atom in nine of ten, but about one magnetic run in fifty ended in another state."}, "notes": ["A learned potential took the relaxation's first steps, and DFT finished it. No distortion of lower symmetry was looked for, except any that an order of spins or orbitals brings, so the crystal may be unstable against one.", "The values with spin–orbit coupling rest on a further run, with no atom moved. All the others leave it out. In our tests on six compounds, our DFT code and VASP differed by 0.01 eV per atom on average in the coupling's effect on the formation energy.", "The hull is built from a list of measured and predicted phases of these elements, in the same method. Most of those were relaxed by a learned potential and then loosely by DFT, which in a few left the potential's cell as it was.", "In our tests the cohesive energies of 22 transition metals missed by 0.4 eV per atom on average, and a compound carries its elements' errors in proportion.", "The states at the Fermi level are averaged over about 0.1 eV.", "A label such as Os1 counts that element's sites, in the structure's order.", "The formation energy is relative to hcp Y (ferromagnetic in r²SCAN, unlike the real metal; the moments lower it by about 40 meV per atom) and hcp Os."], "caution": "Some of these results are doubtful; see the notes after them.", "structure": {"cell": {"a": 5.27, "c": 8.915}, "sites": [["Y", "4f", "1/3", "2/3", 0.0657], ["Os", "2a", 0, 0, 0], ["Os", "6h", 0.8289, 0.6578, 0.25]], "relaxed_in": "r²SCAN", "before_relaxation": {"source": "a calculated one from the Materials Project", "space_group": "P6_3/mmc", "cell": {"a": 5.278, "c": 8.931}, "sites": [["Y", "4f", "1/3", "2/3", 0.0657], ["Os", "2a", 0, 0, 0], ["Os", "6h", 0.8288, 0.6576, 0.25]]}}, "values": {"formation_energy_eV_per_atom": -0.328, "energy_above_hull_meV_per_atom": 0, "cohesive_energy_eV_per_atom": 7.12, "band_gap_eV": 0.0, "states_at_fermi_level_per_eV_per_atom": 1.0, "unenhanced_sommerfeld_coefficient_mJ_per_K2_per_mol_of_atoms": 2.37, "density_g_per_cm3": 14.54, "volume_Å3_per_atom": 17.87, "magnetic_order": "none", "formation_energy_with_spin_orbit_eV_per_atom": -0.357, "band_gap_with_spin_orbit_eV": 0.0, "states_at_fermi_level_with_spin_orbit_per_eV_per_atom": 0.98, "dimensions_of_bonding": 3, "is_polar": false, "nearest_neighbours_Å": {"Os–Os": 2.57, "Y–Os": 3.1}, "neighbours": {"Y": "12 Os (3 at 3.10, 6 at 3.11 and 3 at 3.18 Å) and 4 Y (3 at 3.26 and 1 at 3.29 Å)", "Os1": "6 Os at 2.72 Å and 6 Y at 3.10 Å [icosahedron]", "Os2": "6 Os (2 at 2.57, 2 at 2.70 and 2 at 2.72 Å) and 6 Y (4 at 3.11 and 2 at 3.18 Å) [icosahedron]"}, "lowest_mixture_of_other_formulas": [{"formula": "Os", "share_of_atoms": 0.533}, {"formula": "Y5Os2", "space_group": "C2/c", "share_of_atoms": 0.467, "formation_energy_eV_per_atom": -0.249, "structure_is_by_analogy": true}], "energy_above_that_mixture_meV_per_atom": -212}, "measured": ["The measured enthalpy of formation is −0.257 ± 0.029 eV per atom, by direct-synthesis calorimetry, taken here to be of the form with space group P6_3/mmc (Selhaoui and Kleppa, Journal de Chimie Physique et de Physico-Chimie Biologique, 1993).", "The measured Debye temperature is 291 K, from the low-temperature heat capacity, on a polycrystal (Górnicka et al., Scientific Reports, 2023).", "The measured electron–phonon coupling is 0.63, from the critical temperature, with μ* = 0.13, by McMillan's formula, on a polycrystal (Górnicka et al., Scientific Reports, 2023).", "The measured superconducting critical temperature is 4.55 K, from the heat capacity's jump, on a polycrystal (Górnicka et al., Scientific Reports, 2023).", "The measured Sommerfeld coefficient is 11.1 mJ/K² per mole of formula units, from the heat capacity, on a polycrystal (Górnicka et al., Scientific Reports, 2023).", "A measured enthalpy of formation is usually for about 298 K, and from the elements in their standard states. It includes zero-point motion and the heat that the compound and its elements take up from 0 K, which a calculated formation energy leaves out.", "Measured: Sommerfeld coefficient 3.7 mJ/(K² mol of atoms) (from the heat capacity, on a polycrystal).", "Measured: band gap 0 eV (C14, a metal, no gap).", "Measured: formation enthalpy -74.4 kJ/mol (powder, direct synthesis calorimetry at 1473 K)."], "notes_on_the_results": {"notes": ["Learned potentials relaxed some other structures of this formula and put them higher, and DFT didn't calculate them, so one may still be lower. The nearest is in space group Fd-3m, and is estimated to lie about 45 meV per atom higher.", "The relaxed crystal is itself among the listed phases, one from the Materials Project, and the Materials Project or the COD lists a sample in its space group.", "No lower state came from starting with parallel or opposed spins. The first, coarse run had moments, which died in the relaxation."]}, "run_times": {"relaxation_and_ground_state": ["Our DFT code, r²SCAN single point, 14 runs (12 atoms): from 9 s (196 k-points, light settings) to 38 s (196 k-points, spin-polarised, light settings) on 4 vCPUs (AMD EPYC), summing to 5.0 min.", "Our DFT code, r²SCAN single point, 5 runs (spin-polarised, light settings): from 10 s (12 atoms, 196 k-points) to 28 s (24 atoms, 96 k-points) on 16 vCPUs (AMD EPYC), summing to 1.7 min.", "Our DFT code, r²SCAN relaxation, 2 runs (12 atoms, 245 k-points, spin-polarised, 6 steps): 18 s each on 16 vCPUs (AMD EPYC).", "Our DFT code, r²SCAN single point with band energies (12 atoms, 320 k-points, bands at 125 k-points): 11 s on 16 vCPUs (AMD EPYC).", "Our DFT code, r²SCAN single point with density of states (12 atoms, 144 k-points, 1,152-point k-mesh for the density of states): 9 s on 16 vCPUs (AMD EPYC).", "Our DFT code, r²SCAN+SOC single point with density of states (12 atoms, 144 k-points, 1,152-point k-mesh for the density of states): 26 s on 16 vCPUs (AMD EPYC).", "Together these used 69 vCPU-minutes."]}}